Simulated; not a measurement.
{"formula": "K5HCl4", "space_group": "R-3m", "property": "relaxed structure and formation energy", "method": {"name": "r²SCAN+rVV10", "program": "dft"}, "notes": ["A learned potential took the relaxation's first steps, and DFT finished it. No distortion of lower symmetry was looked for, except any that an order of spins or orbitals brings, so the crystal may be unstable against one.", "The hull is built from a list of measured and predicted phases of these elements, in the same method. Most of those were relaxed by a learned potential and then loosely by DFT, which in a few left the potential's cell as it was.", "A label such as K1 counts that element's sites, in the structure's order.", "The formation energy is relative to bcc K, H₂ molecules and Cl₂ molecules.", "Our list of phases has no other structure of this formula, so none was compared.", "The gap in r²SCAN+rVV10 is typically 20 to 30% too narrow, by our tests."], "values": {"formation_energy_eV_per_atom": -1.884, "energy_above_hull_meV_per_atom": 8, "cohesive_energy_eV_per_atom": 3.1, "band_gap_eV": 4.04, "gap_is_direct": false, "least_direct_gap_eV": 4.63, "density_g_per_cm3": 1.95, "volume_Å3_per_atom": 28.87, "magnetic_order": "none", "dimensions_of_bonding": 3, "is_polar": false, "nearest_neighbours_Å": {"K–H": 2.93, "K–Cl": 3.1}, "neighbours": {"K1": "6 Cl at 3.10 Å [KCl₆ octahedron]", "K2": "3 H at 2.93 Å and 3 Cl at 3.10 Å [KH₃Cl₃ octahedron, uneven bonds, angles 88 to 95°]", "K3": "6 Cl at 3.10 Å [KCl₆ octahedron]", "H": "6 K at 2.93 Å", "Cl1": "6 K at 3.10 Å", "Cl2": "6 K at 3.10 Å"}, "shortest_distances_of_other_pairs_Å": {"K–K": 3.96}, "lowest_mixture_of_other_formulas": [{"formula": "KCl", "space_group": "Fm-3m", "share_of_atoms": 0.8, "formation_energy_eV_per_atom": -2.288, "structure_is_from": "the Materials Project"}, {"formula": "KH", "space_group": "Fm-3m", "share_of_atoms": 0.2, "formation_energy_eV_per_atom": -0.309, "structure_is_from": "the Materials Project"}], "energy_above_that_mixture_meV_per_atom": 8}, "structure": {"cell": {"a": 4.334, "c": 53.247}, "sites": [["K", "3a", 0, 0, 0], ["K", "6c", 0, 0, 0.1955], ["K", "6c", 0, 0, 0.4023], ["H", "3b", 0, 0, 0.5], ["Cl", "6c", 0, 0, 0.1034], ["Cl", "6c", 0, 0, 0.2989]], "relaxed_in": "r²SCAN+rVV10", "before_relaxation": {"source": "a calculated one from the Alexandria database", "space_group": "R-3m", "cell": {"a": 4.424, "c": 54.303}, "sites": [["K", "3a", 0, 0, 0], ["K", "6c", 0, 0, 0.1957], ["K", "6c", 0, 0, 0.4023], ["H", "3b", 0, 0, 0.5], ["Cl", "6c", 0, 0, 0.1034], ["Cl", "6c", 0, 0, 0.2989]]}}, "notes_on_the_results": {"notes": ["The relaxed crystal is itself among the listed phases, one from Alexandria.", "No moments survive from a start with parallel spins.", "The band gap is indirect, from a point near k = (0.33, 0.33, 0.5) to the zone-boundary point k = (0, 0, 1.5). The least direct gap lies at the zone-boundary point k = (0, 0, 1.5). Here k is in the reciprocal axes of the conventional cell."], "on_the_method": {"known_error": "On compounds with a large volume per atom in our tests, it missed measured formation enthalpies by 0.06 eV per atom and volumes by 1.7% on average. Its competing phases and elements may have used any of our builds. Put on one zero, their energies agreed within 0.13 meV per atom in nine of ten, but about one magnetic run in fifty ended in another state."}}, "run_times": {"relaxation_and_ground_state": ["The learned potential PET-MAD, first guess at the structure, which DFT may not use (10 atoms): 10 s on 4 vCPUs (AMD EPYC).", "r²SCAN+rVV10 single point (10 atoms, 49 k-points, spin-polarised): 8 s on 4 vCPUs (Intel Xeon).", "r²SCAN+rVV10 relaxation (10 atoms, 49 k-points, 6 steps): 8 s on 4 vCPUs (Intel Xeon).", "r²SCAN+rVV10 relaxation (10 atoms, 169 k-points, 2 steps): 5 s on 16 vCPUs (Intel Xeon).", "r²SCAN+rVV10 single point with band energies, 3 runs (10 atoms, 49 k-points): from 5 s (bands at 30 k-points) to 6 s (bands at 8 k-points) on 4 vCPUs (AMD EPYC), summing to 17 s.", "Together these used 4.2 vCPU-minutes."]}}